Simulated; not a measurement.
{"formula": "ScV4Ru5", "space_group": "P4/mmm", "property": "Bader charges", "method": {"name": "r²SCAN, with Bader's analysis of the density", "program": "our DFT code", "known_error": "In our tests on over 100 crystals, our DFT code's and VASP's mean charges of an element differed by 0.01 e in the median, and by about 0.3 e at most, in perchlorates, where our DFT code's match a calculation with all the electrons."}, "notes": ["Sites are numbered by element in the order of the structure's list, and are given only where an element's atoms differ by 0.05 e or more.", "A Bader charge is not an oxidation state: in a salt it's usually smaller, and in an alloy it also counts how the atoms share the space.", "Our own script averages the atoms' charges, and gives any maximum of the density on a bond between two like atoms of a non-metal or metalloid to those atoms.", "Electrons between the atoms, as in an electride, count as an atom's unless the density has a maximum there.", "The remaining notes are on the crystal's structure and ground state.", "r²SCAN can give a metal moments that are too large, or that the real one lacks, and can choose the wrong order."], "caution": "The crystal's structure or ground state is in some doubt; see the notes after the results.", "structure": {"cell": {"a": 3.021, "c": 15.287}, "sites": [["Sc", "1a", 0, 0, 0], ["V", "2g", 0, 0, 0.2058], ["V", "2g", 0, 0, 0.4022], ["Ru", "1d", 0.5, 0.5, 0.5], ["Ru", "2h", 0.5, 0.5, 0.1148], ["Ru", "2h", 0.5, 0.5, 0.3082]], "relaxed_in": "r²SCAN", "starting_structure": "a calculated one from the Alexandria database"}, "values": {"mean_charges_e": {"Sc": 1.48, "V": 1.12, "Ru": -1.19}, "charges_of_unlike_sites_e": {"Ru1": -1.09, "Ru2": -1.35, "Ru3": -1.1}, "mean_basin_volumes_Å3": {"Sc": 9.7, "V": 9.4, "Ru": 18.5}}, "ground_state": {"method": "r²SCAN", "program": "our DFT code", "energy_above_hull_meV_per_atom": 21, "magnetic_order": "antiferromagnetic", "kind_of_order_is_decided_in_this_method": false}, "notes_on_the_results": {"notes": ["The remaining notes are on the crystal's structure and ground state.", "The magnetic order is undecided, since the lowest states are too close to rank with confidence."]}, "run_times": {"this_property": ["Our DFT code, r²SCAN single point with Bader charges (20 atoms, 338 k-points, spin-polarised): 2.8 min on 16 vCPUs (Intel Xeon)."]}}